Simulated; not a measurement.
{"formula": "Ag7S5", "space_group": "C2/m", "property": "orbital make-up of the electronic states", "method": {"name": "r²SCAN, with Löwdin's projections of the states", "program": "our DFT code", "known_error": "In our tests on 61 crystals, our DFT code and VASP agreed within 0.05 eV on a centre and 1 point on a share nine times in ten, but another choice of orbitals often changes a share by 10 to 60% of itself, and typically moves a centre by 0.1 eV, or by 0.3 for an early metal's d and 0.7 for a metal's p."}, "notes": ["Our DFT code projects the states on free atoms' orbitals, made orthogonal by Löwdin's method, and our own script averages over energy, so counts and shares are approximate.", "A shell's centre is the mean energy of the middle 80% of its filled states, over all its element's atoms, and its marks are the means around their 10% and 90% points. Its count includes its share of the bonds, so a formally empty shell has one too.", "Energies are from the Fermi level, and states are counted down to −12 eV, or −17 for S 3p. A shell may have gaps between its marks, so its centre is a mean and needn't be a level. Weight in a distant band can pull a mark far out, and the centre too.", "Densities of states are of both spins, and are converged to about 5%, except beside narrow peaks and in dips. Those at the Fermi level are averaged over about 0.1 eV, so beside a steep edge they take in its tail.", "The rest of the states lies in shells that aren't named, such as most elements' outer s, or in no orbital, as between the atoms. Most metals' empty p shells aren't projected on, so their neighbours' counts and shares take in part of that weight."], "structure": {"cell": {"a": 12.2, "b": 3.548, "c": 11.087, "beta": 104.07}, "sites": [["Ag", "2a", 0, 0, 0], ["Ag", "4i", 0.1538, 0, 0.5745], ["Ag", "4i", 0.2392, 0, 0.8422], ["Ag", "4i", 0.4666, 0, 0.7221], ["S", "2d", 0, 0.5, 0.5], ["S", "4i", 0.2069, 0, 0.3108], ["S", "4i", 0.3885, 0, 0.0744]], "relaxed_in": "r²SCAN", "starting_structure": "a calculated one from the Alexandria database"}, "values": {"filled_shells": {"Ag 4d": {"electrons_per_atom": 9.7, "centre_eV": -3.84, "lower_mark_eV": -5.3, "upper_mark_eV": -2.2}, "S 3p": {"electrons_per_atom": 4.8, "centre_eV": -3.24, "lower_mark_eV": -5.7, "upper_mark_eV": -0.7}}, "states_at_the_fermi_level_per_eV_per_atom": 0.31, "mean_states_per_eV_per_atom_in_ranges_from_the_fermi_level": {"−1.5 to 0 eV": 0.64, "−0.3 to 0 eV": 0.36, "0 to 0.3 eV": 0.27, "0 to 1.5 eV": 0.17}, "shares_at_the_fermi_level_percent": {"S 3p": 66, "Ag 4d": 28, "the rest": 6}, "states_at_the_fermi_level_per_eV_per_atom_of_its_element": {"Ag 4d": 0.15, "S 3p": 0.49}}, "ground_state": {"method": "r²SCAN", "program": "our DFT code", "energy_above_hull_meV_per_atom": 65, "magnetic_order": "none"}, "notes_on_the_results": {"notes": ["Within 1.5 eV of the Fermi level the density of states, per eV and atom and averaged over about 0.1 eV, is highest (0.88) at −1.15 eV. Within 1.5 eV of the Fermi level it is lowest (0.006) at +1.40 eV."]}, "run_times": {"this_property": ["Our DFT code, r²SCAN single point with density of states (12 atoms, 484 k-points, 2,166-point k-mesh for the density of states): 48 s on 16 vCPUs (AMD EPYC)."]}}